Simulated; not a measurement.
{"formula": "Ni3Mo2O8(TeO3)", "space_group": "C2/m", "property": "relaxed structure and formation energy", "method": {"name": "r²SCAN+U (U = 2.4 eV on Ni and 2.7 eV on Mo)", "program": "dft", "known_error": "On oxides and halides with a U in our tests, it missed measured formation enthalpies by 0.03 eV per atom and volumes by 1% on average. Its competing phases and elements may have used any of our builds. Put on one zero, their energies agreed within 0.13 meV per atom in nine of ten, but about one magnetic run in fifty ended in another state."}, "notes": ["A learned potential took the relaxation's first steps, and DFT finished it. No distortion of lower symmetry was looked for, except any that an order of spins or orbitals brings, so the crystal may be unstable against one.", "The values with spin–orbit coupling rest on a further run, with no atom moved and the spins started along c. All the others leave it out.", "The hull is built from a list of measured and predicted phases of these elements, in the same method. Most of those were relaxed by a learned potential and then loosely by DFT, which in a few left the potential's cell as it was.", "The energies of the metals with a U, and of O₂, F₂ and Cl₂, each have a shift that is fitted to measured formation enthalpies.", "A label such as Ni1 counts that element's sites, in the structure's order.", "The formation energy is relative to Ni's fitted energy, Mo's fitted energy, trigonal Te and O₂'s fitted energy.", "Our list of phases has no other structure of this formula, so none was compared.", "Its gap is called direct or indirect in the zone of the magnetic cell, which is twice as large as the crystal's primitive cell and folds its bands.", "In our tests on oxides of divalent Mn or Ni, the gap in r²SCAN with a U was mostly too narrow, by up to 1.8 eV.", "r²SCAN+U can choose the wrong magnetic order, or give one to a crystal that really has none."], "values": {"formation_energy_eV_per_atom": -1.598, "energy_above_hull_meV_per_atom": 0, "band_gap_eV": 2.96, "gap_is_direct": false, "least_direct_gap_eV": 3.0, "density_g_per_cm3": 5.4, "volume_Å3_per_atom": 12.14, "magnetic_order": "antiferromagnetic", "kind_of_order_is_decided_in_this_method": true, "net_moment_μB_per_formula_unit": 0.0, "formation_energy_with_spin_orbit_eV_per_atom": -1.594, "band_gap_with_spin_orbit_eV": 2.95, "dimensions_of_bonding": 3, "is_polar": false, "nearest_neighbours_Å": {"Mo–O": 1.74, "Te–O": 1.87, "Ni–O": 2.01}, "neighbours": {"Ni1 and Ni2": "6 O at 2.01 to 2.15 Å [NiO₆ octahedron, angles 77 to 100°]", "Mo1 and Mo2": "6 O (4 at 1.74 to 1.96 and 2 at 2.30 to 2.34 Å) [MoO₆ octahedron, uneven bonds, angles 70 to 104°]", "Te": "3 O (2 at 1.87 and 1 at 1.93 Å) [TeO₃ trigonal pyramid]", "O1": "1 Te at 1.93 Å and 3 Ni (1 at 2.06 and 2 at 2.09 Å)", "O2": "1 Mo at 1.82 Å and 2 Ni at 2.04 Å", "O3": "3 Mo (1 at 1.96 and 2 at 2.30 Å) and 1 Ni at 2.02 Å", "O4 and O6": "1 Mo at 1.74 Å and 1 Ni at 2.01 Å (Mo–O–Ni 172 to 174°)", "O5": "2 Mo at 1.90 and 2.34 Å and 2 Ni at 2.10 and 2.15 Å", "O7": "1 Te at 1.87 Å and 2 Ni at 2.03 and 2.05 Å"}, "shortest_distances_of_other_pairs_Å": {"Ni–Ni": 3.02, "Ni–Mo": 3.12, "Mo–Mo": 3.33}, "lowest_mixture_of_other_formulas": [{"formula": "NiMoO4", "space_group": "P2/c", "share_of_atoms": 0.529, "formation_energy_eV_per_atom": -1.743, "structure_is_from": "the Materials Project"}, {"formula": "Ni3MoO4(TeO3)2", "space_group": "P2_12_12_1", "share_of_atoms": 0.471, "formation_energy_eV_per_atom": -1.425, "structure_is_from": "the Materials Project"}], "energy_above_that_mixture_meV_per_atom": -4}, "measured": ["Measured at an unlisted temperature: a = 9.562 Å, b = 8.756 Å, c = 10.082 Å and β = 103.23° (Jiang et al., Inorganic Chemistry, 2007; COD 4339268). The relaxed volume is 0.5% larger. In the measured cell, the relaxed fractional coordinates put every atom within 0.03 Å of its measured place.", "Measured: volume 12.08 Å³/atom (293 K, diffraction)."], "structure": {"cell": {"a": 9.581, "b": 8.772, "c": 10.097, "beta": 103.41}, "sites": [["Ni", "4i", 0.2391, 0, 0.8901], ["Ni", "8j", 0.2379, 0.1755, 0.6322], ["Mo", "4g", 0, 0.2856, 0], ["Mo", "4i", 0.4667, 0, 0.2628], ["Te", "4i", 0.0841, 0, 0.3154], ["O", "4i", 0.1191, 0, 0.692], ["O", "4i", 0.3682, 0, 0.6052], ["O", "4i", 0.3943, 0, 0.0642], ["O", "8j", 0.1157, 0.1633, 0.9429], ["O", "8j", 0.1195, 0.3461, 0.1698], ["O", "8j", 0.1269, 0.3436, 0.6969], ["O", "8j", 0.1349, 0.1657, 0.4325]], "relaxed_in": "r²SCAN+U (U = 2.4 eV on Ni and 2.7 eV on Mo)", "before_relaxation": {"source": "a measured one from the Crystallography Open Database", "space_group": "C2/m", "cell": {"a": 9.562, "b": 8.756, "c": 10.082, "beta": 103.23}, "sites": [["Ni", "4i", 0.2398, 0, 0.8902], ["Ni", "8j", 0.238, 0.1754, 0.6317], ["Mo", "4g", 0, 0.2876, 0], ["Mo", "4i", 0.4685, 0, 0.2636], ["Te", "4i", 0.0843, 0, 0.3152], ["O", "4i", 0.1186, 0, 0.6924], ["O", "4i", 0.3688, 0, 0.6024], ["O", "4i", 0.3948, 0, 0.0634], ["O", "8j", 0.1163, 0.1642, 0.9437], ["O", "8j", 0.1194, 0.3459, 0.1716], ["O", "8j", 0.1265, 0.3443, 0.6974], ["O", "8j", 0.1344, 0.1656, 0.4326]]}}, "notes_on_the_results": {"notes": ["Through its 6 O, Ni1 shares edges with 2 Ni and 3 Mo, and corners with 3 Mo and 1 Te. Through its 6 O, Ni2 shares edges with 3 Ni and 1 Mo, and corners with 2 Mo and 3 Te. Through its 6 O, Mo1 shares edges with 2 Ni and 3 Mo, and corners with 4 Ni. Through its 6 O, Mo2 shares edges with 3 Ni and 2 Mo, and corners with 3 Ni. Through its 3 O, Te shares corners with 7 Ni.", "The relaxed crystal is itself among the listed phases, one from the Materials Project, and the Materials Project or the COD lists a sample in its space group.", "Occupations of the d shells' natural orbitals, out of 1 for each spin, with U = 2.7 eV on Mo and 2.4 eV on Ni: Ni1, majority 1.00 × 2, 0.99 × 3 and minority 0.99 × 3, 0.15, 0.14; Ni2, majority 1.00 × 3, 0.99 × 2 and minority 1.00, 0.99 × 2, 0.14, 0.13; Mo1, majority 0.40 × 3, 0.39, 0.38 and minority 0.41, 0.40, 0.39, 0.37, 0.36; Mo2, majority 0.41, 0.40 × 2, 0.39, 0.38 and minority 0.41 × 2, 0.38 × 2, 0.37."]}, "run_times": {"relaxation_and_ground_state": ["The learned potential PET-OMat, first guess at the structure, which DFT may not use (34 atoms): 10 s on 4 vCPUs (AMD EPYC).", "r²SCAN+U single point, 2 runs (34 atoms, 30 k-points): 19 s (light settings) and 33 s (spin-polarised) on 4 vCPUs.", "r²SCAN+U single point, 32 runs (spin-polarised): from 9 s (34 atoms, 32 k-points, light settings) to 98 s (34 atoms, 120 k-points) on 16 vCPUs, summing to 13 min.", "r²SCAN+U relaxation (34 atoms, 30 k-points, spin-polarised, 6 steps): 2.3 min on 4 vCPUs (Intel Xeon Platinum 8488C).", "r²SCAN+U single point with band energies (68 atoms, 60 k-points, bands at 59 k-points, spin-polarised): 7 s on one H100 GPU.", "r²SCAN+U single point with band energies, 2 runs (68 atoms, 60 k-points, spin-polarised): 65 s (bands at 15 k-points) and 3.8 min (bands at 53 k-points) on 16 vCPUs.", "r²SCAN+U single point with band energies (68 atoms, 9 k-points, bands at 10 k-points, spin-polarised): 71 s on 4 vCPUs (Intel Xeon 6975P-C).", "r²SCAN+U+SOC single point with band energies (68 atoms, 9 k-points, bands at 10 k-points): 8.5 min on 32 vCPUs (AMD EPYC).", "Together these used 9.7 vCPU-hours and 7 s of an H100."]}}